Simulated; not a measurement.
{"formula": "K3Ac2BiO6", "space_group": "C2/m", "property": "effective masses", "method": {"name": "r²SCAN without spin–orbit coupling or phonons, as the bare bands' conductivity masses, averaged over each edge's carriers at 300 K", "program": "The DFT code and BoltzTraP2 26.3.1"}, "notes": ["A carrier's mass is the harmonic mean over directions.", "The distance to the next band is the least at one k-point, among the states within 0.1 eV of the edge.", "Spin–orbit coupling on its heavy atoms can change the masses markedly.", "Coordinates of k are in the reciprocal axes of the conventional cell.", "The remaining notes are on the crystal's structure and ground state.", "With spin–orbit coupling a gap in r²SCAN is usually too narrow, so it needn't be nearer the real one than the gap without."], "caution": "Some of these results are doubtful; see the notes after them.", "structure": {"cell": {"a": 6.506, "b": 11.276, "c": 6.623, "beta": 108.91}, "sites": [["K", "2a", 0, 0, 0], ["K", "4g", 0, 0.3417, 0], ["Bi", "2d", 0, 0.5, 0.5], ["Ac", "4h", 0, 0.1672, 0.5], ["O", "4i", 0.241, 0, 0.6991], ["O", "8j", 0.2284, 0.338, 0.7004]], "relaxed_in": "r²SCAN", "starting_structure": "a calculated one from the Alexandria database"}, "values": {"electron_mass_mₑ": 5.9, "electron_masses_by_direction_mₑ": {"at 15° from [101]": 3.6, "along b": 7.2, "at 16° from [10−1]": 10}, "electron_density_of_states_mass_mₑ": 12, "effective_density_of_conduction_states_at_300_K_per_cm3": 1e+21, "conduction_bottom_at": "near k = (0.03, 0.33, −0.5)", "distance_to_the_next_conduction_band_eV": 0.07, "hole_mass_mₑ": 7.4, "hole_masses_by_direction_mₑ": {"at 5° from [10−1]": 5.0, "along b": 8.8, "at 4° from [101]": 11}, "hole_density_of_states_mass_mₑ": 11, "effective_density_of_valence_states_at_300_K_per_cm3": 9.7e+20, "valence_top_at": "near k = (0.03, 0.33, −0.5)", "distance_to_the_next_valence_band_eV": 0.44}, "ground_state": {"method": "r²SCAN", "program": "dft", "energy_above_hull_meV_per_atom": 63, "magnetic_order": "none"}, "notes_on_the_results": {"notes": ["The remaining notes are on the crystal's structure and ground state.", "Without spin–orbit coupling, a wide gap in r²SCAN of an oxide of Bi is typically within about 10% of the measured edge of absorption."], "on_the_method": {"known_error": "We have no test on bands as narrow as its electrons' and holes', whose masses depend strongly on the functional, and whose real carriers often hop as small polarons."}}, "run_times": {"this_property": ["r²SCAN single point with band energies, 5 runs (12 atoms, 36 k-points): from 8 s (bands at 77 k-points) to 30 s (bands at 292 k-points) on 16 vCPUs (Intel Xeon), summing to 99 s.", "r²SCAN single point with band energies (12 atoms, 36 k-points, bands at 2 k-points): 11 s on 4 vCPUs (Intel Xeon).", "BoltzTraP2, band interpolation and Boltzmann transport (12 atoms, 4 bands, 605 irreducible k-points): 5 s on 4 vCPUs (Intel Xeon).", "Together these used 27 vCPU-minutes."]}}